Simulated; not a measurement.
{"formula": "Rb3PbCl5", "space_group": "Pnma", "property": "dielectric response", "method": {"name": "r²SCAN perturbation theory for the field, and r²SCAN+rVV10 finite displacements for the vibrations, at 0 K", "program": "dft", "known_error": "In our tests of r²SCAN on salts of Pb or Bi, without spin–orbit coupling, the static permittivity was typically 17% from the measured one and up to 68% (12 crystals), and no electronic permittivity under 10 was compared with a measurement."}, "notes": ["The indices and the reflectance, at normal incidence, hold well below the gap and above the vibrations, and the polarisability is by Clausius and Mossotti's relation. A single permittivity is a mean over directions, and the single index and the reflectance follow from the mean electronic permittivity. The principal indices are listed lowest first, and the birefringence is their spread.", "Tensors have x along a and y in the plane of a and b, and a Born tensor is that of the atom at its site's listed position, with a row for each direction of the field. An element's sites are numbered in the structure's order.", "The listed frequencies are harmonic, at Γ and transverse, with each degenerate set given once. Stability away from Γ wasn't calculated.", "The remaining notes are on the crystal's structure and ground state.", "Without spin–orbit coupling, the gap in r²SCAN+rVV10 of a halide of Tl or Pb is typically about 10% too narrow.", "With spin–orbit coupling a gap in r²SCAN+rVV10 is usually too narrow, so it needn't be nearer the real one than the gap without."], "caution": "Some of these results are doubtful; see the notes after them.", "structure": {"cell": {"a": 8.517, "b": 15.721, "c": 8.269}, "sites": [["Rb", "4c", 0.0817, 0.25, 0.1392], ["Rb", "8d", 0.2397, 0.0466, 0.4695], ["Pb", "4c", 0.425, 0.25, 0.8552], ["Cl", "4c", 0.2256, 0.25, 0.521], ["Cl", "8d", 0.0549, 0.1152, 0.8228], ["Cl", "8d", 0.1089, 0.6238, 0.6301]], "relaxed_in": "r²SCAN+rVV10", "starting_structure": "a measured one from the Crystallography Open Database"}, "values": {"static_permittivity": 8.39, "electronic_permittivity": 2.9, "ionic_permittivity": 5.5, "refractive_index": 1.7, "principal_refractive_indices": [1.699, 1.7, 1.706], "birefringence": 0.007, "reflectance_below_the_gap": 0.067, "electronic_polarisability_Å3_per_formula_unit": 25.6, "static_permittivity_tensor": [[8.16, 0, 0], [0, 8.27, 0], [0, 0, 8.74]], "electronic_permittivity_tensor": [[2.89, 0, 0], [0, 2.89, 0], [0, 0, 2.91]], "born_charges_e": [{"site": "Rb1", "mean": 1.2, "tensor": [[1.29, 0, -0.03], [0, 0.89, 0], [-0.07, 0, 1.41]]}, {"site": "Rb2", "mean": 1.25, "tensor": [[1.15, -0.02, -0.08], [-0.01, 1.49, 0.06], [-0.07, 0.13, 1.12]]}, {"site": "Pb", "mean": 2.92, "tensor": [[2.85, 0, 0.23], [0, 2.87, 0], [0.09, 0, 3.04]]}, {"site": "Cl1", "mean": -1.36, "tensor": [[-1.98, 0, 0.07], [0, -0.81, 0], [0.16, 0, -1.29]]}, {"site": "Cl2", "mean": -1.32, "tensor": [[-1.18, 0.23, -0.15], [0.28, -1.57, 0.42], [-0.21, 0.47, -1.21]]}, {"site": "Cl3", "mean": -1.3, "tensor": [[-1.04, 0.13, -0.16], [0.03, -1.39, 0.4], [-0.06, 0.37, -1.48]]}], "infrared_active_frequencies_cm-1": [35, 43, 43, 53, 53, 56, 66, 69, 73, 77, 79, 83, 83, 85, 89, 92, 97, 99, 101, 106, 110, 111, 116, 118, 125, 126, 130, 131, 137, 147, 155, 161, 163, 163, 178, 179, 189, 211, 215], "permittivity_that_each_adds": [0.05, 0.19, 0.35, 0.18, 0.02, 0.02, 0.0, 0.01, 0.01, 0.01, 0.28, 0.0, 0.27, 0.0, 0.05, 0.57, 0.21, 0.18, 0.63, 0.24, 0.0, 0.01, 0.51, 0.44, 0.25, 0.02, 0.21, 0.04, 0.03, 0.05, 0.28, 0.08, 0.02, 0.05, 0.1, 0.03, 0.05, 0.06, 0.0], "other_optical_frequencies_cm-1": [19, 26, 31, 34, 37, 41, 48, 48, 49, 53, 57, 60, 60, 62, 63, 64, 64, 66, 69, 69, 70, 73, 74, 78, 81, 82, 84, 85, 88, 89, 95, 96, 97, 102, 105, 106, 107, 108, 110, 113, 115, 117, 122, 122, 125, 126, 126, 131, 134, 136, 147, 152, 152, 157, 161, 162, 169, 171, 171, 174, 174, 182, 184, 204, 207, 216], "highest_polar_longitudinal_frequency_cm-1": 225}, "ground_state": {"method": "r²SCAN+rVV10", "program": "dft", "energy_above_hull_meV_per_atom": 0, "magnetic_order": "none"}, "notes_on_the_results": {"notes": ["Of the 5.50 that the ions add to the mean permittivity, 0.63 comes from the vibration at 101 cm⁻¹ (kinetic energy 54% Rb and 42% Cl), 0.57 from that at 92 cm⁻¹ (57% Cl, 32% Rb and 10% Pb) and 0.51 from that at 116 cm⁻¹ (82% Cl and 14% Rb). The lowest vibration that adds 0.1 or more is at 43 cm⁻¹ (61% Rb, 27% Cl and 12% Pb), and adds 0.19. The polar vibrations' mean frequency, weighted by what each adds and taken over inverse squares, is 83 cm⁻¹. That leaves out those under 43 cm⁻¹, which together add only 0.05.", "The lowest optical vibration's kinetic energy is 40% Rb, 30% Cl and 29% Pb, and the highest one's 93% Cl.", "The lowest frequency is too near zero to tell whether the crystal would distort, since for such a vibration a real one under 20 cm⁻¹ can't be told from an imaginary one.", "The structure's symmetry forbids piezoelectricity.", "The remaining notes are on the crystal's structure and ground state.", "The ground state's band edges weren't searched for again with spin–orbit coupling, so its gap with that may be too wide."]}, "run_times": {"this_property": ["r²SCAN+rVV10 finite-difference Γ-point phonons with their ground state (36 atoms, 8 k-points): 2.6 min on 16 vCPUs (AMD EPYC).", "r²SCAN DFPT permittivity and Born charges with their ground state (36 atoms, 8 k-points, further k-points of its own for the field's response): 46 s on 16 vCPUs (AMD EPYC).", "Together these used 54 vCPU-minutes."]}}